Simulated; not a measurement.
{"formula": "HfRhAl", "space_group": "Pnma", "property": "Bader charges", "method": {"name": "r²SCAN, with Bader's analysis of the density", "program": "our DFT code", "known_error": "In our tests on over 100 crystals, our DFT code's and VASP's mean charges of an element differed by 0.01 e in the median, and by about 0.3 e at most, in perchlorates, where our DFT code's match a calculation with all the electrons."}, "notes": ["A Bader charge is not an oxidation state: in a salt it's usually smaller, and in an alloy it also counts how the atoms share the space.", "Our own script averages the atoms' charges, and gives any maximum of the density on a bond between two like atoms of a non-metal or metalloid to those atoms.", "Electrons between the atoms, as in an electride, count as an atom's unless the density has a maximum there.", "The values leave out spin–orbit coupling."], "values": {"mean_charges_e": {"Hf": 1.57, "Rh": -2.97, "Al": 1.41}, "mean_basin_volumes_Å3": {"Hf": 14.8, "Rh": 27.2, "Al": 8.4}}, "structure": {"cell": {"a": 6.604, "b": 4.27, "c": 7.156}, "sites": [["Hf", "4c", 0.0124, 0.25, 0.194], ["Rh", "4c", 0.3386, 0.25, 0.943], ["Al", "4c", 0.2092, 0.25, 0.6134]], "relaxed_in": "r²SCAN", "starting_structure": "a calculated one from the Open Quantum Materials Database"}, "ground_state": {"method": "r²SCAN", "program": "our DFT code", "energy_above_hull_meV_per_atom": 50, "magnetic_order": "none"}, "notes_on_the_results": {"notes": ["The remaining notes are on the crystal's structure and ground state.", "The crystal lies 50 meV per atom above another structure of this formula, one from our own calculations in space group Pnma too but with its atoms arranged differently."]}, "run_times": {"this_property": ["Our DFT code, r²SCAN single point with Bader charges (12 atoms, 450 k-points): 33 s on 16 vCPUs (Intel Xeon)."]}}